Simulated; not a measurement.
{"formula": "In4Se3S2", "space_group": "C2/m", "property": "surface energy and work function", "of": {"face": "(1 0 1)", "termination": "In4Se3S2, with In4Se3S2 at 2.77 Å beneath it as cut"}, "method": {"name": "r²SCAN+rVV10 on a slab", "program": "dft", "known_error": "In our r²SCAN tests, work functions were 0.2 eV too low on average and up to 0.7 (37 faces of 16 crystals), and five elements' mean surface energies within 21% of measurement; compounds' are untested."}, "notes": ["The surface stress is rough: in our test on one face of a metal, it went from 0.8 to 1.9 N/m with the mesh and the thickness.", "The cut breaks 5.1 In–S (2.64 to 2.76 Å) and 5.1 In–Se (2.89 to 2.90 Å) bonds per nm², for the two new faces together.", "The slab is bare and stoichiometric. A learned potential (PET-OMat) chose its cut and starting positions, from which r²SCAN+rVV10 relaxed it. A reconstruction may have been missed, and no other thickness was tried."], "caution": "Some of these results are doubtful; see the notes after them.", "structure": {"cell": {"a": 13.276, "b": 3.928, "c": 9.777, "beta": 120.74}, "sites": [["In", "4i", 0.2048, 0, 0.3176], ["In", "4i", 0.3993, 0, 0.1067], ["Se", "2a", 0, 0, 0], ["Se", "4i", 0.1943, 0, 0.7908], ["S", "4i", 0.3886, 0, 0.6094]], "relaxed_in": "r²SCAN+rVV10", "starting_structure": "a calculated one from the Alexandria database", "slab": {"atoms": 36, "thickness_A": 11.1, "surface_cell": {"a": 3.93, "b": 20.11, "gamma": 90.0}}}, "values": {"surface_energy_J_per_m2": 0.4, "work_function_eV": 4.71, "tensile_surface_stress_averaged_over_directions_N_per_m": 0.9, "outer_atoms_move_out_from_slab_middle_A": {"In": {"least": -0.18, "greatest": 0.03}, "Se": {"least": 0.09, "greatest": 0.43}, "S": 0.18}}, "ground_state": {"method": "r²SCAN+rVV10", "program": "dft", "energy_above_hull_meV_per_atom": 57, "magnetic_order": "none"}, "notes_on_the_results": {"notes": ["The atoms of so soft a crystal can stay where the learned potential left them, with forces under the limit, so the outer atoms' moves are unsure."]}, "run_times": {"this_property": ["The learned potential PET-OMat, first guess at the structure, which DFT may not use (9 atoms): 11 s on 4 vCPUs (AMD EPYC).", "The learned potential PET-OMat, screening and relaxations of candidate slabs, 3 runs (at most 112 atoms): from 46 s (1 face) to 3.5 min (18 faces) on 16 vCPUs, summing to 5.6 min.", "r²SCAN+rVV10 relaxation in a fixed cell, 4 runs (cell with vacuum): from 52 s (27 atoms, 40 k-points, 6 steps) to 1.9 min (54 atoms, 20 k-points, 5 steps) on 16 vCPUs (AMD EPYC), summing to 5.5 min.", "r²SCAN+rVV10 single point, 7 runs: from 26 s (9 atoms, 1,008 k-points) to 93 s (54 atoms, 42 k-points, cell with vacuum) on 16 vCPUs (AMD EPYC), summing to 6.0 min.", "r²SCAN+rVV10 single point (9 atoms, 1,176 k-points): 4 s on one H100 GPU.", "Together these used 4.6 vCPU-hours and 4 s of an H100.", "These runs were for 4 cuts of its faces together."]}}